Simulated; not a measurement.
{"formula": "Ca2In3PaTe6", "space_group": "C2/m", "property": "orbital make-up of the electronic states", "method": {"name": "r²SCAN+rVV10, with Löwdin's projections of the states", "program": "our DFT code", "known_error": "In our tests on 61 crystals, our DFT code and VASP agreed within 0.05 eV on a centre and 1 point on a share nine times in ten, but another choice of orbitals often changes a share by 10 to 60% of itself, and typically moves a centre by 0.1 eV, or by 0.3 for an early metal's d and 0.7 for a metal's p."}, "notes": ["Our DFT code projects the states on free atoms' orbitals, made orthogonal by Löwdin's method, and our own script averages over energy, so counts and shares are approximate.", "A shell's centre is the mean energy of the middle 80% of its filled states, over all its element's atoms, and its marks are the means around their 10% and 90% points. Its count includes its share of the bonds, so a formally empty shell has one too.", "In reality the 5f states of Pa are much changed by spin–orbit coupling and by correlation, which are left out, so their figures are only a rough guide.", "The shares of the highest filled and the lowest empty state are means over any states that are degenerate with them. Those within 0.3 eV can differ, since a flatter band nearby can outweigh that state.", "The rest of the states lies in shells that aren't named, such as most elements' outer s, or in no orbital, as between the atoms. Most metals' empty p shells aren't projected on, so their neighbours' counts and shares take in part of that weight.", "The empty d shell of Ca is projected on for the shares, and not for the counts.", "The d shells of Ca and Pa are wide enough to take in part of the neighbours' states, so their weight in the filled states can be too high.", "These states are calculated without spin–orbit coupling, which would split In 5p and Te 5p.", "The remaining notes are on the crystal's structure and ground state.", "Few compounds of Pa have been made, so a missing competing phase is likelier than usual."], "caution": "The crystal's structure or ground state is in some doubt; see the notes after the results.", "values": {"filled_shells": {"In 5s": {"electrons_per_atom": 1.9, "centre_eV": -3.52, "lower_mark_eV": -5.6, "upper_mark_eV": -0.7}, "In 5p": {"electrons_per_atom": 1.1, "centre_eV": null, "lower_mark_eV": null, "upper_mark_eV": -2.0}, "Pa 6d": {"electrons_per_atom": 3.0, "centre_eV": null, "lower_mark_eV": null, "upper_mark_eV": -1.1}, "Pa 5f": {"electrons_per_atom": 1.7, "centre_eV": -1.42, "lower_mark_eV": -3.0, "upper_mark_eV": -0.4}, "Te 5s": {"electrons_per_atom": 1.7, "centre_eV": -11.01, "lower_mark_eV": -11.5, "upper_mark_eV": -9.6}, "Te 5p": {"electrons_per_atom": 4.6, "centre_eV": -2.55, "lower_mark_eV": -4.4, "upper_mark_eV": -1.3}}, "shares_within_0.3_eV_of_the_valence_band_top_percent": {"Pa 5f": 43, "Te 5p": 24, "In 5s": 23, "Te 5s": 3, "Pa 6d": 3, "In 5p": 2, "Ca 3d": 1, "the rest": 1}, "shares_within_0.3_eV_of_the_conduction_band_bottom_percent": {"Pa 5f": 91, "Te 5p": 3, "In 5p": 2, "Ca 3d": 2, "the rest": 1}, "shares_of_the_highest_filled_state_percent": {"Pa 5f": 63, "Te 5p": 16, "In 5s": 16, "Te 5s": 3, "In 5p": 1, "the rest": 1}, "shares_of_the_lowest_empty_state_percent": {"Pa 5f": 94, "Ca 3d": 3, "In 5p": 1, "the rest": 1}}, "structure": {"cell": {"a": 7.686, "b": 13.259, "c": 8.357, "beta": 107.58}, "sites": [["Ca", "4g", 0, 0.1658, 0], ["In", "2c", 0, 0, 0.5], ["In", "4h", 0, 0.331, 0.5], ["Pa", "2b", 0, 0.5, 0], ["Te", "4i", 0.2613, 0, 0.2308], ["Te", "8j", 0.2325, 0.342, 0.2231]], "relaxed_in": "r²SCAN+rVV10", "starting_structure": "a calculated one from the Alexandria database"}, "ground_state": {"method": "r²SCAN+rVV10", "program": "our DFT code", "energy_above_hull_meV_per_atom": 59, "magnetic_order": "none"}, "notes_on_the_results": {"notes": ["Part of In 5p lies far down, among the s bands, which pull its lower mark down to −11.1 eV, and can pull its centre too, which comes out at −4.39 eV, so neither is given as a value.", "Part of Pa 6d lies far down, among the s bands, which pull its lower mark down to −10.9 eV, and can pull its centre too, which comes out at −3.70 eV, so neither is given as a value.", "Energies are from the valence-band top, and states are counted down to −12 eV, or −17 for In 5s, In 5p, Pa 6d, Te 5s and Te 5p. A shell may have gaps between its marks, so its centre is a mean and needn't be a level. Weight in a distant band can pull a mark far out, and the centre too.", "The remaining notes are on the crystal's structure and ground state.", "In r²SCAN+rVV10, a gap as narrow as this crystal's is often half the real one, or less."]}, "run_times": {"this_property": ["Our DFT code, r²SCAN+rVV10 single point with density of states, 2 runs (12 atoms, 100 k-points, 567-point k-mesh for the density of states): 58 to 73 s each on 16 vCPUs (Intel Xeon).", "Of these, the runs added for the analysis of the shells (methods run: r²SCAN+rVV10) used 19 vCPU-minutes.", "Of these, the runs added for the analysis of the band edges (methods run: r²SCAN+rVV10) used 15 vCPU-minutes.", "A calculation may also rest on runs that weren't added for it."]}}